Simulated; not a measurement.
{"formula": "Ni2MnIn", "space_group": "I4/mmm", "property": "optical response and colour of a metal", "method": {"name": "r²SCAN", "program": "dft", "known_error": "In our tests on 21 metals, its reflectance near 633 nm missed the measured one by 4 percentage points in the median, but by 19 to 28 in copper, TiN and AuAl₂, and in an earlier test by 38 in VN."}, "notes": ["The spectrum is that of independent particles, without local fields or spin–orbit coupling. The free electrons' damping isn't calculated, but taken as 0.1 eV. The transitions between bands are smeared by 0.1 eV, and their lifetimes, which would smooth peaks and dips, are left out.", "A reflectance is a flat surface's at normal incidence, and the colour is that of its mirror reflection in daylight. They and ε are means over polarisations. The film is free-standing and has that mean ε, and the sunlight is AM1.5G. The sphere is far smaller than the wavelength, and a value for a range is a mean over photon energy. The dip is the lowest clear local minimum from 390 to 750 nm, and its place is only rough.", "These are the figures of the magnetic order that is given, and can change much with that order. The plasma energy and colour can be far off if the moments are false.", "The lowest plasmon is taken as the first energy at which ε₁ rises through zero with an ε₂ under 2, or under 5 if that zero is sharp. The strongest peak of energy loss can lie far higher. Over 8 eV ε₁ often grazes zero, so the plasmon can be many eV wide, and another zero could have counted. Its energy hasn't been tested against measurement.", "The remaining notes are on the crystal's structure and ground state.", "r²SCAN can give a metal moments that are too large, or that the real one lacks, and can choose the wrong order."], "values": {"unscreened_plasma_energy_of_free_electrons_eV": 6.74, "least_unscreened_plasma_energy_over_polarisations_eV": 6.27, "polarisation_of_plasmon_and_onset": "along c", "lowest_plasmon_eV": 13.26, "interband_onset_eV": null, "reflectance_percent": {"450 nm": 37, "550 nm": 50, "633 nm": 50, "650 nm": 50}, "permittivity_at_633_nm": {"ε1": -1.9, "ε2": 14}, "dip_in_reflectance": {"wavelength_nm": 420, "reflectance_percent": 36}, "interband_ε2": {"0.5 eV": 9.3, "0.75 eV": 9.6, "1 eV": 12, "1.25 eV": 9.5, "1.5 eV": 11, "2 eV": 13, "3 eV": 9.4, "5 eV": 6.2}, "plasmonic_quality_−ε1/ε2_at_633_nm": 0.14, "colour_CIELAB": {"L*": 76, "a*": -4, "b*": 13, "C*": 14}, "sunlight_absorbed_by_an_opaque_piece_percent": 39, "daylight_through_a_10_nm_film_percent": 35, "width_of_hyperbolic_range_eV": 0.0, "absorption_of_a_small_sphere_in_water_um2_per_um3": {"400 to 700 nm": 21, "700 to 1350 nm": 7.8}, "mean_interband_ε2_from_800_to_2500_nm": 10}, "structure": {"cell": {"a": 4.117, "c": 6.463}, "sites": [["Ni", "4d", 0, 0.5, 0.25], ["Mn", "2a", 0, 0, 0], ["In", "2b", 0, 0, 0.5]], "relaxed_in": "r²SCAN", "starting_structure": "a calculated one from the Alexandria database"}, "ground_state": {"method": "r²SCAN", "program": "dft", "energy_above_hull_meV_per_atom": 44, "magnetic_order": "ferromagnetic"}, "notes_on_the_results": {"notes": ["The free electrons' plasma energy is 6.74 eV (6.3 across c and 7.6 along c). The plasmon is given for light polarised along c, where the crystal conducts best. That polarisation's ε₁ first rises through zero at 2.59 eV, but with an ε₂ of 8.5 that is too damped to count as a plasmon. The lowest zero that is sharp, or has little loss, is the plasmon at 13.26 eV.", "Up to 8 eV, the mean ε₂ of the transitions between bands has local peaks of 12 at 0.9 eV, 13 at 2.0 eV and 16 at 3.5 eV. For light polarised along c, the ε₂ of the transitions between bands is already over 1 at 0.3 eV, the lowest energy that is looked at, so no onset is given. A clear window, in which it stays under 1 just above the plasmon, is looked for only where the plasmon lies under 5 eV.", "At 633 nm, depending on the polarisation, it reflects 52% across c and 48% along c, a contrast of 4 points.", "Between 0.5 and 5 eV, a small sphere of it in water absorbs with its most prominent peak at 2.52 eV, where its cross-section for each volume is 28 μm² per μm³ and ε is −0.92 + 8.7i. By 5 eV that cross-section has risen further, to 74. The sphere's plasmon needs ε₁ near −3.5 and a small ε₂.", "From 6.17 eV to 6.80 eV, ε₁ is negative for one polarisation and positive for another, and that is the widest of several such stretches. But to count as hyperbolic it has to be larger in size than ε₂ in both, and no such range is 0.05 eV wide. Within that stretch it comes nearest at 6.64 eV, where ε is 0.54 + 5.8i across c and −2.0 + 5.5i along c."]}, "run_times": {"this_property": ["r²SCAN single point with independent-particle optics (4 atoms, 16×16×16 k-mesh, 69 bands, k·p interpolation between the k-points, spin-polarised): 2.5 min on 4 vCPUs (Intel Xeon)."]}}